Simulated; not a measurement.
{"formula": "Eu2Rh5B4", "space_group": "Fmmm", "property": "Bader charges", "method": {"name": "r²SCAN, with Bader's analysis of the density", "program": "our DFT code", "known_error": "In our tests on over 100 crystals, our DFT code's and VASP's mean charges of an element differed by 0.01 e in the median, and by about 0.3 e at most, in perchlorates, where our DFT code's match a calculation with all the electrons."}, "notes": ["Sites are numbered by element in the order of the structure's list, and are given only where an element's atoms differ by 0.05 e or more.", "A Bader charge is not an oxidation state: in a salt it's usually smaller, and in an alloy it also counts how the atoms share the space.", "Our own script averages the atoms' charges, and gives any maximum of the density on a bond between two like atoms of a non-metal or metalloid to those atoms.", "Electrons between the atoms, as in an electride, count as an atom's unless the density has a maximum there.", "The remaining notes are on the crystal's structure and ground state.", "r²SCAN puts Eu's filled 4f levels too high, which narrows the gap of a compound of divalent Eu or closes it, and its volume can be 5% too small. It also binds trivalent Eu too weakly, by about 0.6 eV for each Eu atom beyond its usual error, in our test against measurement.", "r²SCAN can choose the wrong magnetic order in a metal."], "structure": {"cell": {"a": 5.496, "b": 9.929, "c": 11.241}, "sites": [["Eu", "8i", 0, 0, 0.3575], ["Rh", "4a", 0, 0, 0], ["Rh", "8e", 0.25, 0.25, 0], ["Rh", "8f", 0.25, 0.25, 0.25], ["B", "16m", 0, 0.1618, 0.1296]], "relaxed_in": "r²SCAN", "starting_structure": "a measured one from the Crystallography Open Database"}, "values": {"mean_charges_e": {"Eu": 1.4, "Rh": -0.46, "B": -0.12}, "charges_of_unlike_sites_e": {"Rh1": -0.56, "Rh2": -0.35, "Rh3": -0.53}, "mean_basin_volumes_Å3": {"Eu": 17.6, "Rh": 16.6, "B": 8.9}}, "ground_state": {"method": "r²SCAN", "program": "our DFT code", "energy_above_hull_meV_per_atom": 0, "magnetic_order": "ferromagnetic"}, "run_times": {"this_property": ["Our DFT code, r²SCAN single point with Bader charges (11 atoms, 640 k-points, spin-polarised): 43 s on 16 vCPUs (AMD EPYC)."]}}